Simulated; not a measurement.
{"formula": "Ba2ZnReO6", "space_group": "Fm-3m", "property": "magnetocrystalline anisotropy and orbital moments", "method": {"name": "r²SCAN with spin–orbit coupling", "program": "dft", "known_error": "Our tests hardly cover such a crystal, and so don't give its error."}, "notes": ["These values belong to the calculated collinear order, which may well not be the real one, and another order would have others.", "With 4d and 5d ions we have set three insulators against measurements, whose sizes are uncertain by a factor of two or three. For SrRu₂O₆ and NaOsO₃ r²SCAN gave the measured easy axis, but a smaller size, by up to about five times, or fifteen with canting left out. For (NH₄)₂ReF₆, with rubidium standing in for its ammonium, it gave about twice the size that a powder's susceptibility suggests, and the other sign.", "The finest k-mesh has 343 points, with a smearing of 0.05 eV.", "The anisotropy is for 0 K, and includes the dipolar energy.", "The remaining notes are on the crystal's structure and ground state.", "The magnetic orders were compared without spin–orbit coupling, which is strong on Re, and can change which is lowest.", "r²SCAN can choose the wrong magnetic order, or give one to a crystal that really has none."], "caution": "Some of these results are doubtful; see the notes after them.", "values": {"anisotropy_constant_MJ_per_m3": -14.3, "anisotropy_energy_meV_per_magnetic_atom": -12, "easy_plane_at_right_angles_to": "[1 −1 −1]", "direction_is_clear_of_the_known_error": null, "spin_magnetisation_T": 0.09}, "measured": ["Measured: saturation moment per atom 0.024 μB (powder, 2 K, SQUID magnetometry)."], "structure": {"cell": {"a": 8.102}, "sites": [["Ba", "8c", 0.25, 0.25, 0.25], ["Zn", "4a", 0, 0, 0], ["Re", "4b", 0.5, 0.5, 0.5], ["O", "24e", 0.2623, 0, 0]], "relaxed_in": "r²SCAN", "starting_structure": "a calculated one from the Materials Project"}, "ground_state": {"method": "r²SCAN", "program": "dft", "energy_above_hull_meV_per_atom": 3, "magnetic_order": "ferromagnetic"}, "notes_on_the_results": {"notes": ["These values may be far off, even in sign, since it is an insulator whose Re has 1 of one spin's d orbitals, and none of the other's, over 80% full.", "The anisotropy is from self-consistent runs with spin–orbit coupling, since second variation fails for it. In r²SCAN, without the coupling, the spin moments within atomic spheres are Re 0.45 μB. Without spin–orbit coupling, and on a rough k-mesh, the gap is about 0.2 eV. With the coupling, the narrowest in the self-consistent runs is 0.14 eV.", "The spins come out lying in the plane at right angles to [1 −1 −1]. Along [1 −1 −1] they cost 11.87 meV per magnetic atom more, so K = −14.31 MJ/m³, to within about 0.02 from the k-points. The order has less symmetry than the crystal, and these directions are for one of its domains.", "No orbital moments are given, since they come from second variation, which fails for this crystal.", "The anisotropy field 2|K|/M would be 410.2 T, but no field, magnetic hardness or energy product is given as a value where μ₀M is under 0.2 T.", "The remaining notes are on the crystal's structure and ground state.", "A distortion to a lower symmetry strains the crystal by up to 0.5% and shifts atoms by up to 0.01 Å, which is averaged out in the structure that is given.", "Without a U, the gap in r²SCAN of a compound with moments on an open d shell can be several times too narrow."]}, "run_times": {"this_property": ["r²SCAN single point with force-theorem magnetic anisotropy, stopped by an error (10 atoms, 5×5×5 k-mesh, spin-polarised): 13 s on 16 vCPUs (AMD EPYC).", "r²SCAN single point (10 atoms, 5×5×5 k-mesh, spin-polarised): 14 s on 4 vCPUs (AMD EPYC).", "pymatgen, Ewald sums of magnetic dipoles: 1 s on 4 vCPUs (AMD EPYC).", "r²SCAN+SOC single point, 2 runs (10 atoms, 5×5×5 k-mesh): 77 s to 2.2 min each on 4 vCPUs (AMD EPYC).", "r²SCAN+SOC single point, 2 runs (10 atoms, 7×7×7 k-mesh): 45 to 84 s each on 16 vCPUs (AMD EPYC).", "Together these used 53 vCPU-minutes."]}}